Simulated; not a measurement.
{"formula": "CsMgGaBr4", "space_group": "P2_1/m", "property": "relaxed structure and formation energy", "method": {"name": "r²SCAN+rVV10", "program": "dft"}, "notes": ["The hull is built from a list of measured and predicted phases of these elements, in the same method. Most of those were relaxed by a learned potential and then loosely by DFT, which in a few left the potential's cell as it was.", "A label such as Br1 counts that element's sites, in the structure's order.", "The formation energy is relative to bcc Cs, hcp Mg, α-Ga and solid Br₂.", "Our list of phases has no other structure of this formula, so none was compared.", "The gap of a halide in r²SCAN+rVV10 is typically 25 to 35% too narrow, by our tests."], "caution": "Some of these results are doubtful; see the notes after them.", "values": {"formation_energy_eV_per_atom": -1.449, "energy_above_hull_meV_per_atom": 109, "cohesive_energy_eV_per_atom": 3.1, "band_gap_eV": 3.42, "gap_is_direct": true, "least_direct_gap_eV": 3.42, "density_g_per_cm3": 3.85, "volume_Å3_per_atom": 33.65, "magnetic_order": "none", "dimensions_of_bonding": 3, "is_polar": false, "nearest_neighbours_Å": {"Mg–Br": 2.46, "Ga–Br": 2.83, "Cs–Br": 3.55}, "neighbours": {"Cs": "11 Br at 3.55 to 3.98 Å", "Mg": "4 Br (1 at 2.46, 1 at 2.49 and 2 at 2.50 Å) [MgBr₄ tetrahedron, angles 103 to 124°]", "Ga": "3 Br (2 at 2.83 and 1 at 2.92 Å) [GaBr₃ trigonal pyramid; 1 more Br at 3.41 Å]", "Br1": "1 Mg at 2.46 Å and 4 Cs (1 at 3.73, 2 at 3.82 and 1 at 3.87 Å)", "Br2": "1 Mg at 2.49 Å, 1 Ga at 2.92 Å and 1 Cs at 3.55 Å", "Br3": "1 Mg at 2.50 Å, 1 Ga at 2.83 Å and 3 Cs (1 at 3.82, 1 at 3.94 and 1 at 3.98 Å)"}, "shortest_distances_of_other_pairs_Å": {"Mg–Ga": 3.71}, "lowest_mixture_of_other_formulas": [{"formula": "CsMgBr3", "space_group": "P6_3/mmc", "share_of_atoms": 0.476, "formation_energy_eV_per_atom": -1.908, "structure_is_from": "the Materials Project"}, {"formula": "CsGaBr4", "space_group": "P2_1/c", "share_of_atoms": 0.286, "formation_energy_eV_per_atom": -1.416, "structure_is_by_analogy": true}, {"formula": "MgBr2", "space_group": "P-3m1", "share_of_atoms": 0.143, "formation_energy_eV_per_atom": -1.71, "structure_is_from": "the Materials Project"}, {"formula": "Ga", "share_of_atoms": 0.095}], "energy_above_that_mixture_meV_per_atom": 109}, "structure": {"cell": {"a": 6.316, "b": 7.592, "c": 10.781, "beta": 114.34}, "sites": [["Cs", "2e", 0.1845, 0.25, 0.4156], ["Mg", "2e", 0.6908, 0.25, 0.805], ["Ga", "2e", 0.3797, 0.25, 1.0309], ["Br", "2e", 0.8485, 0.25, 0.6306], ["Br", "2e", 0.9347, 0.25, 0.0543], ["Br", "4f", 0.5669, 0.0156, 0.2541]], "relaxed_in": "r²SCAN+rVV10", "before_relaxation": {"source": "a calculated one from the Alexandria database", "space_group": "P2_1/m", "cell": {"a": 8.054, "b": 7.75, "c": 9.665, "beta": 108.55}, "sites": [["Cs", "2e", 0.2403, 0.25, 0.461], ["Mg", "2e", 0.7552, 0.25, 0.8263], ["Ga", "2e", 0.2805, 0.25, 0.9837], ["Br", "2e", 0.8991, 0.25, 0.6324], ["Br", "2e", 0.9687, 0.25, 0.0795], ["Br", "4f", 0.4534, 0.0034, 0.2182]]}}, "notes_on_the_results": {"notes": ["DFT reaches this structure both by itself and after a learned potential has taken the relaxation's first steps. No distortion of lower symmetry was looked for, except any that an order of spins or orbitals brings, so the crystal may be unstable against one.", "The crystal's relaxation moved far from the starting structure.", "Through its 4 Br, Mg shares corners with 3 Ga. Through its 3 Br, Ga shares corners with 3 Mg. That count leaves out Cs.", "No moments survive from a start with parallel spins.", "The band gap is direct, at a point near k = (0.5, 0.19, 0). The valence bands are as high at the zone-boundary point k = (0.5, 0, 0), to within 0.01 eV. Here k is in the reciprocal axes of the conventional cell."], "on_the_method": {"known_error": "On compounds with a large volume per atom in our tests, it missed measured formation enthalpies by 0.06 eV per atom and volumes by 1.7% on average. Its competing phases and elements may have used any of our builds. Put on one zero, their energies agreed within 0.13 meV per atom in nine of ten, but about one magnetic run in fifty ended in another state."}}, "run_times": {"relaxation_and_ground_state": ["The learned potential PET-MAD, first guess at the structure, which DFT may not use (14 atoms): 14 s on 4 vCPUs (AMD EPYC).", "r²SCAN+rVV10 single point, 3 runs (14 atoms): from 7 s (90 k-points) to 10 s (3×3×3 k-mesh, spin-polarised) on 16 vCPUs (Intel Xeon), summing to 26 s.", "r²SCAN+rVV10 relaxation, 4 runs (14 atoms): from 7 s (18 k-points, 2 steps) to 34 s (18 k-points, 10 steps) on 16 vCPUs, summing to 70 s.", "r²SCAN+rVV10 single point with band energies, 3 runs (14 atoms, 24 k-points): from 7 s (bands at 81 k-points) to 12 s (bands at 41 k-points) on 16 vCPUs, summing to 28 s.", "Together these used 34 vCPU-minutes."]}}